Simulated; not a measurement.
{"property": "adsorption energy", "adsorbate": "SiH2(NHtBu)2", "adsorbate_name": "bis(tert-butylamino)silane", "adsorbate_formula": "C8H22N2Si", "surface": "a free monolayer of WS₂", "series": ["Adsorption of the disubstituted silanes, SiH2X2, on a free monolayer of WS₂, changing the group X", "Adsorption of SiH2(NHtBu)2 on layered materials, changing the material"], "definition": "The energy of the slab with one adsorbate, less those of the relaxed clean slab and the free adsorbate, so that a negative one means binding. It has no zero-point, thermal or spin–orbit term.", "method": "Plane-wave PAW DFT, with a dipole correction and Gaussian smearing of 0.01 eV, extrapolated to none. r²SCAN+rVV10 relaxed the slabs at a cutoff of 570 eV with a shifted 2×2 mesh. rev-vdW-DF2, RPBE-D3, HSE06-D3 and ωB97M-V are self-consistent single points on those structures, at 510 eV (570 for ωB97M-V). D3 is the dftd3 library's, with zero damping for RPBE and Becke–Johnson damping for HSE06. The free adsorbate is in a box, at Γ, relaxed from a conformer that the learned potential OrbMol chose. The DFT code's cutoffs are the middle of a smooth edge, and its single points have its search for lower electronic states. The slab's runs have no spin, and that with the adsorbate was tested for a magnetic state.", "slab": "The sheet has the bulk crystal's lattice, and one atom is held so that it can't drift. Its cell has 32 S and 16 W, and one adsorbate on one side, which is 0.72 per nm².", "search": "The learned potential PET-MAD with D3 and another learned potential proposed poses from 240 starts and 48 further moves. DFT took a few steps in 10 trials, and went on to relax 4. The search was for the whole molecule, and didn't look for its reactions, whose products may lie much lower. Starts were put in contact, so a barrier may lie between the gas and a structure here.", "known_errors": "Against 9 measured energies of hydrocarbons, N₂ and CO on graphite or graphene, r²SCAN+rVV10 passed our check. It missed them by 0.01 eV on average (3% of their mean), and changes between like cases by 0.02 eV (7%). The other methods' errors in the energies were 6% in rev-vdW-DF2 and 6% in RPBE-D3. None of those adsorbates had Si, so this case counts as unchecked. In 76 adsorptions of molecules on silicon and, less often, its oxide and nitride, mostly weak ones, the mean differences from our values corrected to CCSD(T) were 8% (0.05 eV) for r²SCAN+rVV10, 10% for rev-vdW-DF2, 12% for ωB97M-V, 15% for RPBE-D3 and 17% for HSE06-D3. In 70 random cases, two searches that were at least as thorough as this one differed by over 0.05 eV in five (by up to 1.2 eV, or about 50%), and in a sixth only one of them found a minimum with the molecule whole. So a lower structure is missed in a few per cent or more. In 25 cases, 1.3 to 2 times the area moved the energy by 0.02 eV on average (1%), and 0.19 at most. In 27 cases on nine crystalline faces, a slab half as thick again moved it by 0.01 eV on average (1%) and 0.08 at most, but on rutile TiO₂(110) the thickness moved it by up to 0.3 eV (12%).", "adsorption_energy_eV": {"r²SCAN+rVV10": -0.65, "rev-vdW-DF2": -0.63, "RPBE-D3": -0.75, "HSE06-D3": -0.97, "ωB97M-V": -0.81}, "agreement": "The 5 functionals agree on the sign. They span 0.34 eV, or 52% of r²SCAN+rVV10's value.", "log10_of_the_desorption_rate_per_s": {"about": "Only an estimate, which takes the binding energy for the barrier. Its prefactor of 1e16 per second is assumed, and could be off by two or three powers of ten. Each 0.1 eV of error in the energy is about another, and r²SCAN+rVV10 mostly binds too strongly, so the true rate is probably higher, and may lie outside the range. A reaction may come first.", "150 °C": {"r²SCAN+rVV10": 8, "range_over_the_functionals": [4, 8]}, "300 °C": {"r²SCAN+rVV10": 10, "range_over_the_functionals": [7, 10]}}, "in_r²SCAN+rVV10": {"geometry": {"about": "A bond here is a distance within 0.4 Å of the sum of two covalent radii, or 0.3 Å with H.", "binding": "No atom of it is within bonding distance of the surface, and it has no ordinary hydrogen bond.", "pair_that_comes_nearest_to_a_bond_ang": {"adsorbate H to surface S": 2.79}, "height_of_its_lowest_C_over_the_outermost_S_ang": 3.22, "largest_move_in_the_slab_but_for_H_ang": {"S": 0.01}, "shortest_distance_to_its_periodic_images_ang": 4.69}, "parts_of_the_energy_eV": {"straining_the_slab": 0.0, "straining_the_adsorbate": 0.01, "between_its_periodic_images_without_the_slab": -0.01, "joining_the_two_in_those_shapes": -0.65}, "rVV10's_term_within_the_whole_eV": -0.54, "bader_charges_e": {"net_on_the_adsorbate's_atoms": 0.01}, "dipole_of_the_free_adsorbate_debye": 1.26, "shift_of_the_vacuum_level_on_adsorption_eV": -0.15, "other_relaxed_structures": [{"binding": "No atom of it is within bonding distance of the surface. It donates 1 hydrogen bond.", "energy_from_the_same_zero_eV": -0.61}], "structure": {"about": "In Å, from the slab's nearest atom, with z along the outward normal.", "cell_ang": [[12.682, 0.0, 0.0], [-6.341, 10.983, 0.0], [0.0, 0.0, 27.0]], "adsorbate": ["Si 0.98 0.22 3.83", "H 2.17 0.12 4.71", "H 1.35 0.84 2.53", "C -1.50 -2.41 4.43", "C 0.01 -2.47 4.18", "C 0.34 -3.76 3.43", "C 0.75 -2.45 5.51", "N 0.45 -1.34 3.35", "H -1.84 -3.28 4.99", "H -1.75 -1.51 4.99", "H -2.05 -2.38 3.48", "H 1.42 -3.83 3.22", "H 0.04 -4.64 4.00", "H -0.19 -3.79 2.47", "H 0.45 -3.30 6.12", "H 0.52 -1.54 6.07", "H 1.83 -2.49 5.35", "H 0.12 -1.41 2.40", "C -0.71 3.31 3.62", "C -1.22 2.01 4.26", "C -2.00 1.21 3.23", "C -2.12 2.35 5.44", "N -0.09 1.20 4.75", "H -0.15 3.91 4.35", "H -0.04 3.09 2.78", "H -1.54 3.92 3.25", "H -1.36 0.94 2.38", "H -2.40 0.29 3.66", "H -2.83 1.80 2.84", "H -1.58 2.91 6.20", "H -2.50 1.43 5.90", "H -2.98 2.95 5.12", "H 0.32 1.61 5.58"], "nearest_atoms_of_the_slab": ["S 0.00 0.00 0.00", "S -1.58 2.75 0.00", "S 0.00 -5.50 0.01", "S -1.58 -2.74 0.01", "S 1.59 -2.74 0.01", "S -3.17 0.00 0.01", "S 1.59 2.75 0.01", "S 3.17 0.00 0.01", "S -4.75 2.75 0.01", "S 0.00 5.49 0.01"]}}, "orbital_levels_from_the_vacuum_eV": {"about": "A thin slab's edges differ from a thick crystal's, and may be those of either face. An empty level within 1.2 eV of the vacuum is left out.", "r²SCAN+rVV10": {"clean_slab_over_the_whole_zone": {"highest_filled": -5.95, "lowest_empty": -3.98}, "free_adsorbate": {"highest_filled": -5.37}, "clean_slab_on_the_mesh": {"highest_filled": -6.01, "lowest_empty": -3.9}, "with_the_adsorbate_on_the_mesh": {"highest_filled": -5.42, "lowest_empty": -3.75, "shares_of_those_on_the_adsorbate": [0.98, 0.0]}}, "HSE06": {"clean_slab_over_the_whole_zone": {"highest_filled": -6.12, "lowest_empty": -3.79}, "free_adsorbate": {"highest_filled": -6.06}, "clean_slab_on_the_mesh": {"highest_filled": -6.19, "lowest_empty": -3.69}, "with_the_adsorbate_on_the_mesh": {"highest_filled": -6.04, "lowest_empty": -3.58, "shares_of_those_on_the_adsorbate": [0.59, 0.0]}}}, "runs_below": "They are those on the slab with its adsorbate, and any that ran out of memory. The references' had like inputs, and are left out with their warnings. The first steps were stopped after six on purpose, which the DFT code can call a failure.", "run_times": ["relaxations with a learned potential, and not DFT (81 atoms): 35 s on one shared H100.", "search for poses with the learned potential PET-MAD-S 1.6.0 and D3 (81 atoms): 789 s on 16 vCPUs (AMD EPYC).", "r²SCAN+rVV10 first steps from several poses in the DFT code, 3 runs (81 atoms): 414 to 970 s each on 8 vCPUs (AMD EPYC, Intel Xeon).", "r²SCAN+rVV10 relaxation, 4 runs (81 atoms): 53 to 131 s each on 8 vCPUs (AMD EPYC, Intel Xeon).", "r²SCAN+rVV10 single point, 3 runs (81 atoms): 390 to 609 s each on 8 vCPUs (AMD EPYC, Intel Xeon).", "rev-vdW-DF2 and RPBE single points (81 atoms): 66 s on 8 vCPUs (AMD EPYC).", "HSE06 single point (81 atoms): 788 s on 8 vCPUs (AMD EPYC).", "run in the DFT code that needed more memory: 915 s on 8 vCPUs (AMD EPYC).", "ωB97M-V single point (81 atoms): 1,751 s on 16 vCPUs (AMD EPYC)."]}